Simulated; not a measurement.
{"formula": "Mo3Pt", "space_group": "Pm-3n", "property": "optical response and colour of a metal", "method": {"name": "r²SCAN", "program": "dft", "known_error": "In our tests on 21 metals, its reflectance near 633 nm missed the measured one by 4 percentage points in the median, but by 19 to 28 in copper, TiN and AuAl₂, and in an earlier test by 38 in VN."}, "notes": ["The spectrum is that of independent particles, without local fields or spin–orbit coupling. The free electrons' damping isn't calculated, but taken as 0.1 eV. The transitions between bands are smeared by 0.1 eV, and their lifetimes, which would smooth peaks and dips, are left out.", "A reflectance is a flat surface's at normal incidence, and the colour is that of its mirror reflection in daylight. They and ε are means over polarisations. The film is free-standing and has that mean ε, and the sunlight is AM1.5G. The sphere is far smaller than the wavelength, and a value for a range is a mean over photon energy.", "The lowest plasmon is taken as the first energy at which ε₁ rises through zero with an ε₂ under 2, or under 5 if that zero is sharp. The strongest peak of energy loss can lie far higher. Over 8 eV ε₁ often grazes zero, so the plasmon can be many eV wide, and another zero could have counted. Its energy hasn't been tested against measurement."], "caution": "The crystal's structure or ground state is in some doubt; see the notes after the results.", "structure": {"cell": {"a": 4.985}, "sites": [["Mo", "6c", 0.25, 0, 0.5], ["Pt", "2a", 0, 0, 0]], "relaxed_in": "r²SCAN", "starting_structure": "a calculated one from the Materials Project"}, "values": {"unscreened_plasma_energy_of_free_electrons_eV": 4.79, "lowest_plasmon_eV": 11.14, "interband_onset_eV": null, "reflectance_percent": {"450 nm": 67, "550 nm": 69, "633 nm": 69, "650 nm": 69}, "permittivity_at_633_nm": {"ε1": -9.3, "ε2": 46}, "interband_ε2": {"0.5 eV": 176, "0.75 eV": 87, "1 eV": 59, "1.25 eV": 50, "1.5 eV": 44, "2 eV": 44, "3 eV": 24, "5 eV": 14}, "plasmonic_quality_−ε1/ε2_at_633_nm": 0.2, "colour_CIELAB": {"L*": 87, "a*": -1, "b*": 2, "C*": 2}, "sunlight_absorbed_by_an_opaque_piece_percent": 30, "daylight_through_a_10_nm_film_percent": 9, "absorption_of_a_small_sphere_in_water_um2_per_um3": {"400 to 700 nm": 8.0, "700 to 1350 nm": 2.8}, "mean_interband_ε2_from_800_to_2500_nm": 74}, "ground_state": {"method": "r²SCAN", "program": "dft", "energy_above_hull_meV_per_atom": 70, "magnetic_order": "none"}, "notes_on_the_results": {"notes": ["The mean ε₁ first rises through zero at 1.53 eV, but with an ε₂ of 46 that is too damped to count as a plasmon. The lowest zero that is sharp, or has little loss, is the plasmon at 11.14 eV.", "Up to 8 eV, the mean ε₂ of the transitions between bands has a local peak of 16 at 4.8 eV. It is already over 1 at 0.3 eV, the lowest energy that is looked at, so no onset is given. A clear window, in which it stays under 1 just above the plasmon, is looked for only where the plasmon lies under 5 eV.", "Between 0.5 and 5 eV, a small sphere of it in water absorbs with its most prominent peak at 4.00 eV, where its cross-section for each volume is 35 μm² per μm³ and ε is −4.5 + 12i. The sphere's plasmon needs ε₁ near −3.5 and a small ε₂.", "The remaining notes are on the crystal's structure and ground state.", "Learned potentials relaxed some other structures of this formula and put them higher, and DFT didn't calculate them, so one may still be lower."]}, "run_times": {"this_property": ["r²SCAN single point with independent-particle optics (8 atoms, 500 k-points, 78 empty bands): 6.5 min on 4 vCPUs (Intel Xeon)."]}}